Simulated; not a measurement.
{"material": "amorphous As₃₈In₁₂Te₅₀", "nominal_atomic_percent": {"As": 38.0, "In": 12.0, "Te": 50.0}, "how_its_cells_were_made": "A learned potential (a NEP) cooled 6 melts of about 100 atoms (starting temperature 1200 K) at 0.7 K/ps, under 0.3 GPa, and another, PET-MAD, annealed them. VASP, in r²SCAN+rVV10 without spin, then relaxed each glass's atoms and volume at 0 K. The melts were cooled under a load, which was chosen to bring six trial glasses near their measured densities. So fast a quench leaves more disorder than a real glass has, and the composition may really crystallise or unmix.", "cell": "Number 4 of 6. One cell's values scatter about the glass's.", "atoms_in_the_cell": {"As": 38, "In": 12, "Te": 50}, "structure": {"method": "A learned potential's quench, last relaxed in r²SCAN+rVV10 by our DFT code.", "cubic_cell_side_angstrom": 14.791, "positions_angstrom": {"As": [[9.68, 12.97, 13.95], [9.41, 10.27, 9.28], [11.78, 10.79, 9.85], [9.24, 0.39, 1.46], [3.74, 11.77, 9.14], [13.33, 3.32, 8.27], [1.71, 6.29, 4.71], [2.65, 9.43, 11.97], [10.45, 13.0, 1.51], [6.73, 8.43, 1.03], [14.73, 6.01, 6.44], [9.21, 8.16, 7.89], [5.11, 11.43, 3.29], [9.57, 11.54, 7.07], [1.76, 4.5, 13.57], [9.86, 1.73, 3.45], [11.01, 5.24, 6.84], [9.75, 9.45, 5.75], [4.92, 4.25, 11.65], [6.52, 2.92, 10.24], [5.66, 9.28, 4.34], [6.61, 11.0, 1.31], [3.84, 9.15, 6.02], [14.36, 1.29, 0.05], [11.95, 4.07, 4.88], [7.1, 2.25, 1.32], [12.08, 10.62, 12.35], [7.47, 2.45, 3.78], [14.13, 3.64, 5.95], [10.04, 4.24, 10.27], [7.81, 4.78, 9.23], [10.81, 3.06, 8.1], [1.27, 11.66, 8.94], [1.0, 12.62, 14.2], [3.74, 11.69, 11.69], [14.23, 3.58, 13.9], [4.76, 7.93, 2.48], [7.91, 3.48, 7.13]], "In": [[14.14, 5.27, 10.37], [3.19, 0.89, 12.59], [6.0, 0.45, 7.47], [0.35, 0.32, 6.12], [5.86, 7.81, 12.2], [6.75, 11.3, 9.29], [1.68, 3.2, 2.39], [10.69, 9.08, 1.05], [13.19, 5.06, 1.24], [13.25, 8.81, 8.63], [12.95, 12.24, 6.6], [8.18, 4.77, 13.81]], "Te": [[7.69, 13.62, 10.69], [5.84, 0.14, 13.24], [5.8, 4.55, 0.69], [12.7, 14.31, 4.74], [8.56, 7.09, 12.37], [4.64, 6.37, 10.16], [5.35, 0.33, 1.22], [10.89, 1.7, 14.63], [5.57, 5.64, 3.51], [2.76, 10.83, 2.19], [0.44, 10.26, 13.15], [14.62, 1.1, 8.75], [8.84, 7.44, 2.35], [8.6, 0.36, 8.63], [12.46, 13.21, 9.2], [11.88, 6.9, 10.07], [9.51, 10.35, 13.43], [3.56, 12.26, 14.73], [6.66, 8.51, 8.19], [12.75, 6.33, 3.73], [2.78, 0.34, 4.74], [8.67, 11.55, 2.81], [8.63, 5.56, 5.65], [10.25, 4.18, 0.93], [9.68, 14.64, 5.25], [1.05, 12.19, 6.35], [0.99, 6.57, 12.26], [1.46, 8.93, 4.77], [1.49, 5.7, 1.16], [4.02, 6.51, 6.11], [7.04, 11.96, 6.47], [8.63, 2.56, 11.96], [5.29, 3.26, 7.39], [2.16, 1.1, 0.53], [12.12, 13.18, 12.9], [12.42, 9.48, 5.94], [13.09, 2.97, 11.72], [12.7, 10.86, 1.95], [1.14, 13.85, 11.9], [6.15, 10.67, 12.05], [3.47, 2.99, 4.43], [13.77, 2.24, 2.44], [14.37, 8.61, 1.66], [1.24, 9.01, 8.87], [12.73, 7.51, 14.45], [1.47, 5.5, 8.49], [3.87, 8.34, 14.1], [2.8, 2.95, 10.76], [6.77, 14.79, 4.69], [3.78, 14.39, 9.04]]}}, "density": {"method": "The volume that VASP's r²SCAN+rVV10 gave after the learned potential's quench.", "known_error": "It was about 4% under the measured density in 32 chalcogenide glasses and films.", "g_per_cm3": 5.44}, "thermal_conductivity": {"method": "Calculated by the harmonic theory of Allen and Feldman, in r²SCAN+rVV10 without spin, by our plane-wave PAW DFT code. That relaxed the cell's atoms again at its volume, to 0.003 eV/Å, and found its force constants by perturbation theory, at 300 eV and Γ. They were interpolated to 4×4×4 wavevectors, with the long-ranged forces of the Born charges. A mode's diffusivity sums its couplings to the others by the heat flux, and we gave that sum's delta function a Gaussian's standard deviation of 0.32 meV, which is four spacings of the lower half of the modes. The modes have Bose–Einstein statistics, and the structure is frozen at every temperature. Anharmonicity, the long free paths of sound waves, any electrons' heat and a film's interfaces are left out.", "known_error": "It usually reads low, and it failed its check on changes. For about 35 chalcogenide glasses and films at room temperature, it gave a median of about 0.75 of the measured value, and 0.6 to 1.15 for eight in ten. Most bulk selenides read about 0.7, as did Ge₂Sb₂Te₅, the best-measured film, while one laboratory's films and two Te-rich glasses mostly read high. It followed the changes among bulk Ge–Ga–Se glasses, but among like tellurides it did worse than assuming none. Other temperatures are unchecked, and many such glasses soften or crystallise below 600 K.", "at_300_k_w_per_m_k": 0.133, "along_x_y_and_z_at_300_k_w_per_m_k": [0.13, 0.13, 0.139], "by_temperature_w_per_m_k": {"100 K": 0.124, "150 K": 0.129, "200 K": 0.131, "250 K": 0.132, "300 K": 0.133, "400 K": 0.133, "500 K": 0.134, "600 K": 0.134}}, "dielectric_response": {"method": "Perturbation theory in r²SCAN+rVV10 by our DFT code, on one shifted k-point, with the ions' part from the harmonic modes at Γ. One soft mode can dominate that part in a cell.", "known_error": "These weren't checked against measurements, and defect levels in a quenched cell's gap can inflate them. In 99 chalcogenide cells the electronic constant was a median 6% above that of a method in VASP, and the static one 9%. In this cell, the program warned that the k-points may be too few for this response.", "electronic_dielectric_constant": 15.1, "static_dielectric_constant": 25.1, "mean_born_charges_e": {"As": 0.55, "In": 3.03, "Te": -1.14}}, "run_times": ["r²SCAN+rVV10 relaxation, perturbation theory with a field and Allen–Feldman sums in our DFT code (100 atoms): 2,586 s on 16 vCPUs (AMD EPYC)."]}